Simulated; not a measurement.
{"formula": "CrO2Cl2", "space_group": "P2_1", "property": "effective masses", "method": {"name": "r²SCAN+rVV10 without spin–orbit coupling or phonons, as the bare bands' conductivity masses, averaged over each edge's carriers at 300 K", "program": "The DFT code and BoltzTraP2 26.3.1"}, "notes": ["A carrier's mass is the harmonic mean over directions.", "The distance to the next band is the least at one k-point, among the states within 0.1 eV of the edge.", "Coordinates of k are in the reciprocal axes of the conventional cell.", "The remaining notes are on the crystal's structure and ground state.", "In a crystal of molecules, the gap in r²SCAN+rVV10 was typically 35 to 45% narrower than by G₀W₀ in our tests."], "caution": "Some of these results are doubtful; see the notes after them.", "values": {"electron_mass_mₑ": 8.5, "electron_masses_by_direction_mₑ": {"along c": 4.8, "along b": 8.0, "normal to the bc plane": 46}, "electron_density_of_states_mass_mₑ": 8.1, "effective_density_of_conduction_states_at_300_K_per_cm3": 5.8e+20, "conduction_bottom_at": "zone-boundary point k = (0.5, 0, 0)", "distance_to_the_next_conduction_band_eV": 0.0, "hole_mass_mₑ": 8.8, "hole_masses_by_direction_mₑ": {"along b": 4.0, "at 4° from the normal to the bc plane": 17, "at 4° from c": 30}, "hole_density_of_states_mass_mₑ": 15, "effective_density_of_valence_states_at_300_K_per_cm3": 1.5e+21, "valence_top_at": "zone-boundary point k = (0, 0.5, 0)", "distance_to_the_next_valence_band_eV": 0.0}, "structure": {"cell": {"a": 6.306, "b": 4.817, "c": 7.039, "beta": 106.79}, "sites": [["Cr", "2a", 0.1559, 0, 0.2714], ["Cl", "2a", 0.2885, 0.1279, 0.5687], ["Cl", "2a", 0.3569, 0.133, 0.097], ["O", "2a", 0.0824, 0.6194, 0.8135], ["O", "2a", 0.144, 0.6766, 0.2647]], "relaxed_in": "r²SCAN+rVV10", "starting_structure": "a calculated one from the Materials Project"}, "ground_state": {"method": "r²SCAN+rVV10", "program": "dft", "energy_above_hull_meV_per_atom": 94, "magnetic_order": "none"}, "notes_on_the_results": {"notes": ["Two bands meet at the valence top, to within 5 meV.", "HSE06 puts the valence top near k = (0.41, 0.48, 0.03), so the holes' masses may differ from these."], "on_the_method": {"known_error": "We have no test on crystals of molecules or on bands as narrow as its electrons' and holes', whose masses depend strongly on the functional, and whose real carriers often hop as small polarons."}}, "run_times": {"this_property": ["r²SCAN+rVV10 single point with band energies, 5 runs (10 atoms, 48 k-points): from 9 s (bands at 77 k-points) to 20 s (bands at 320 k-points) on 16 vCPUs (AMD EPYC), summing to 69 s.", "r²SCAN+rVV10 single point with band energies (10 atoms, 48 k-points, bands at 1 k-point): 7 s on 4 vCPUs (AMD EPYC).", "BoltzTraP2, band interpolation and Boltzmann transport (10 atoms, 8 bands, 586 irreducible k-points): 8 s on 4 vCPUs (Intel Xeon).", "Together these used 19 vCPU-minutes."]}}